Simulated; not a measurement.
{"material": "Nb(110) on C-ended WC(0001) (tungsten carbide structure)", "family": "metal films on ceramics with which they would react", "design": {"metal": "Nb(110)", "substrate": "WC(0001):C"}, "interface": "Nb(110) on C-ended WC(0001) (tungsten carbide structure)", "metal_structure": "bcc", "model": "A clean film on a clean face, at 0 K. It is strained to a common cell with at least six of its atoms to a layer, and never to a smaller one or a multiple of that, even where the two lattices match, so it usually meets the face at many different sites. The work of adhesion is the work to part them, or twice the metal's surface energy if that is less. The contact angle follows from it by the Young–Dupré equation.", "method": "r²SCAN+rVV10 with PAW at 450 eV, in the DFT code. The learned potential PET-MAD searched for the face's reconstruction and the film's placing, and DFT relaxed the lowest that it found, with the ceramic's lower half held and the film's outer layers rigid. There is no dipole correction. Each material's crystal and surface energy, and an insulator's band edges, were calculated once beforehand, and aren't among this design's timed runs.", "check_against_measurements": {"summary": "This method failed its check. On 45 pairs that would react, changes in the work of adhesion were 1.3 J/m² from those of liquid drops, mostly read at second hand, where 0.45 was allowed and predicting none gives 0.94. Under half of the large changes had the right sign. The drops' works were divided by 0.78, for temperature. A real drop lies on the products of its reaction, while this film lies on the unreacted crystal. The angle was not scored, and the height and any barrier are unchecked.", "properties": {}}, "work_of_adhesion_J_per_m2": 4.96, "work_to_part_J_per_m2": 8.07, "work_to_part_before_sides_relax_J_per_m2": 9.76, "work_to_part_by_PET_MAD_J_per_m2": 8.12, "given_back_as_sides_relax_J_per_m2": {"film": 0.42, "ceramic": 1.27}, "contact_angle_degrees": 0, "metal_surface_energy_J_per_m2": 2.48, "ceramic_surface_energy_mean_of_both_faces_J_per_m2": 5.39, "first_layer_above_highest_ceramic_atom_angstrom": 1.45, "first_layer_to_nearest_ceramic_atom": {"Nb–W": {"least_angstrom": 2.9, "mean_angstrom": 3.04, "film_atoms": 11, "film_atoms_near_the_least": 10, "near_means_within_angstrom": 0.35}, "Nb–C": {"least_angstrom": 1.94, "mean_angstrom": 2.06, "film_atoms": 11, "film_atoms_near_the_least": 11, "near_means_within_angstrom": 0.35}}, "in_the_top_angstrom_of_a_cell_of_the_bare_face": "1 C", "area_angstrom2": 87.8, "film_principal_strains": [0.0528, -0.0127], "angle_as_laid_between_film_shortest_in_plane_bond_and_face_shortest_repeat_degrees": 13.9, "k_mesh": [3, 3, 1], "structure_relaxed_by_PET_MAD": {"cell_angstrom": [[-4.36, -7.552, 0.0], [8.72, -5.035, 0.0], [0.0, 0.0, 26.586]], "elements": ["W", "W", "W", "W", "W", "W", "W", "W", "W", "W", "W", "W", "C", "C", "C", "C", "C", "C", "C", "C", "C", "C", "C", "C", "W", "W", "W", "W", "W", "W", "W", "W", "W", "W", "W", "W", "C", "C", "C", "C", "C", "C", "C", "C", "C", "C", "C", "C", "W", "W", "W", "W", "W", "W", "W", "W", "W", "W", "W", "W", "C", "C", "C", "C", "C", "C", "C", "C", "C", "C", "C", "C", "Nb", "Nb", "Nb", "Nb", "Nb", "Nb", "Nb", "Nb", "Nb", "Nb", "Nb", "Nb", "Nb", "Nb", "Nb", "Nb", "Nb", "Nb", "Nb", "Nb", "Nb", "Nb", "Nb", "Nb", "Nb", "Nb", "Nb", "Nb", "Nb", "Nb", "Nb", "Nb", "Nb", "Nb", "Nb", "Nb", "Nb", "Nb", "Nb", "Nb", "Nb", "Nb", "Nb", "Nb"], "positions_angstrom": [[-1.454, -7.552, 5.5], [-2.907, -5.035, 5.5], [2.906, -10.07, 5.5], [1.453, -7.552, 5.5], [-0.0, -5.035, 5.5], [-1.454, -2.518, 5.5], [4.36, -7.552, 5.5], [2.906, -5.035, 5.5], [1.453, -2.518, 5.5], [-0.0, -0.0, 5.5], [5.813, -5.035, 5.5], [4.36, -2.518, 5.5], [-1.454, -5.874, 6.859], [5.813, -8.391, 6.859], [2.906, -8.391, 6.859], [1.453, -5.874, 6.859], [-0.0, -3.357, 6.859], [7.266, -5.874, 6.859], [4.36, -5.874, 6.859], [2.906, -3.357, 6.859], [1.453, -0.839, 6.859], [4.36, -10.908, 6.859], [5.813, -3.357, 6.859], [-0.0, -8.391, 6.859], [-1.453, -7.552, 8.296], [-2.907, -5.034, 8.296], [2.907, -10.069, 8.296], [1.453, -7.552, 8.296], [0.0, -5.034, 8.296], [-1.453, -2.517, 8.296], [4.36, -7.552, 8.296], [2.907, -5.034, 8.296], [1.453, -2.517, 8.296], [0.0, 0.0, 8.296], [5.813, -5.034, 8.296], [4.36, -2.517, 8.296], [-1.486, -5.883, 9.706], [5.809, -8.387, 9.714], [2.927, -8.39, 9.714], [1.443, -5.862, 9.692], [-0.011, -3.364, 9.689], [7.27, -5.866, 9.713], [4.362, -5.86, 9.711], [2.923, -3.358, 9.689], [1.452, -0.848, 9.707], [4.355, -10.91, 9.723], [5.841, -3.356, 9.726], [0.0, -8.387, 9.689], [-1.476, -7.572, 11.179], [5.783, -10.058, 11.178], [2.925, -10.042, 11.21], [1.464, -7.521, 11.143], [-0.065, -5.048, 11.138], [7.285, -7.559, 11.156], [4.389, -7.503, 11.183], [2.887, -5.024, 11.172], [1.466, -2.573, 11.129], [8.736, -5.057, 11.187], [5.824, -5.014, 11.211], [4.392, -2.504, 11.159], [-1.578, -5.894, 12.555], [5.898, -8.349, 12.533], [2.973, -8.268, 12.495], [1.259, -5.787, 12.445], [0.016, -3.445, 12.533], [7.281, -5.966, 12.47], [4.253, -5.797, 12.539], [2.916, -3.308, 12.447], [1.466, -1.074, 12.46], [4.412, -10.951, 12.562], [5.894, -3.282, 12.572], [0.054, -8.364, 12.345], [8.725, -16.584, 13.833], [9.389, -19.576, 14.109], [5.962, -15.394, 14.025], [6.801, -19.033, 13.896], [6.708, -21.908, 14.13], [11.72, -17.057, 13.9], [3.216, -14.98, 14.065], [4.069, -17.842, 14.062], [8.412, -13.452, 14.256], [1.05, -17.303, 14.096], [5.852, -12.404, 14.021], [9.996, -15.322, 16.476], [10.469, -18.206, 16.396], [7.257, -14.541, 16.48], [7.683, -17.572, 16.384], [8.084, -20.59, 16.46], [4.123, -10.895, 16.466], [4.542, -13.756, 16.402], [4.973, -16.769, 16.484], [5.397, -19.803, 16.435], [2.19, -16.147, 16.484], [2.636, -19.056, 16.494], [8.897, -16.371, 18.756], [9.293, -19.346, 18.756], [6.122, -15.684, 18.756], [6.519, -18.659, 18.756], [6.915, -21.634, 18.756], [11.672, -17.057, 18.756], [3.348, -14.998, 18.756], [3.744, -17.973, 18.756], [8.5, -13.396, 18.756], [0.97, -17.286, 18.756], [5.726, -12.709, 18.756], [10.086, -15.226, 21.086], [10.482, -18.201, 21.086], [7.311, -14.54, 21.086], [7.708, -17.515, 21.086], [8.104, -20.49, 21.086], [4.14, -10.878, 21.086], [4.537, -13.853, 21.086], [4.933, -16.828, 21.086], [5.33, -19.803, 21.086], [2.159, -16.142, 21.086], [2.555, -19.117, 21.086]]}, "structure_relaxed_by_DFT": {"cell_angstrom": [[-4.36, -7.552, 0.0], [8.72, -5.035, 0.0], [0.0, 0.0, 26.586]], "elements": ["W", "W", "W", "W", "W", "W", "W", "W", "W", "W", "W", "W", "C", "C", "C", "C", "C", "C", "C", "C", "C", "C", "C", "C", "W", "W", "W", "W", "W", "W", "W", "W", "W", "W", "W", "W", "C", "C", "C", "C", "C", "C", "C", "C", "C", "C", "C", "C", "W", "W", "W", "W", "W", "W", "W", "W", "W", "W", "W", "W", "C", "C", "C", "C", "C", "C", "C", "C", "C", "C", "C", "C", "Nb", "Nb", "Nb", "Nb", "Nb", "Nb", "Nb", "Nb", "Nb", "Nb", "Nb", "Nb", "Nb", "Nb", "Nb", "Nb", "Nb", "Nb", "Nb", "Nb", "Nb", "Nb", "Nb", "Nb", "Nb", "Nb", "Nb", "Nb", "Nb", "Nb", "Nb", "Nb", "Nb", "Nb", "Nb", "Nb", "Nb", "Nb", "Nb", "Nb", "Nb", "Nb", "Nb", "Nb"], "positions_angstrom": [[-1.454, -7.552, 5.5], [-2.907, -5.035, 5.5], [2.906, -10.07, 5.5], [1.453, -7.552, 5.5], [-0.0, -5.035, 5.5], [-1.454, -2.518, 5.5], [4.36, -7.552, 5.5], [2.906, -5.035, 5.5], [1.453, -2.518, 5.5], [-0.0, -0.0, 5.5], [5.813, -5.035, 5.5], [4.36, -2.518, 5.5], [-1.454, -5.874, 6.859], [5.813, -8.391, 6.859], [2.906, -8.391, 6.859], [1.453, -5.874, 6.859], [-0.0, -3.357, 6.859], [7.266, -5.874, 6.859], [4.36, -5.874, 6.859], [2.906, -3.357, 6.859], [1.453, -0.839, 6.859], [4.36, -10.908, 6.859], [5.813, -3.357, 6.859], [-0.0, -8.391, 6.859], [-1.453, -7.552, 8.296], [-2.907, -5.034, 8.296], [2.907, -10.069, 8.296], [1.453, -7.552, 8.296], [0.0, -5.034, 8.296], [-1.453, -2.517, 8.296], [4.36, -7.552, 8.296], [2.907, -5.034, 8.296], [1.453, -2.517, 8.296], [0.0, 0.0, 8.296], [5.813, -5.034, 8.296], [4.36, -2.517, 8.296], [-1.482, -5.883, 9.685], [5.808, -8.385, 9.693], [2.916, -8.386, 9.69], [1.45, -5.863, 9.672], [-0.01, -3.364, 9.674], [7.263, -5.867, 9.697], [4.363, -5.858, 9.69], [2.925, -3.352, 9.672], [1.453, -0.848, 9.695], [4.352, -10.918, 9.7], [5.838, -3.356, 9.698], [-0.001, -8.387, 9.673], [-1.476, -7.565, 11.16], [5.786, -10.062, 11.144], [2.935, -10.048, 11.169], [1.46, -7.525, 11.109], [-0.058, -5.04, 11.108], [7.276, -7.573, 11.136], [4.373, -7.514, 11.145], [2.889, -5.014, 11.127], [1.46, -2.574, 11.096], [8.725, -5.066, 11.174], [5.815, -5.024, 11.178], [4.4, -2.512, 11.12], [-1.585, -5.873, 12.513], [5.847, -8.388, 12.464], [2.919, -8.292, 12.411], [1.299, -5.791, 12.4], [0.008, -3.463, 12.475], [7.262, -5.971, 12.456], [4.262, -5.783, 12.468], [2.939, -3.309, 12.383], [1.492, -1.057, 12.421], [4.421, -10.964, 12.526], [5.904, -3.308, 12.511], [0.038, -8.367, 12.276], [8.736, -16.553, 13.773], [9.615, -19.514, 13.961], [6.007, -15.478, 13.972], [6.912, -19.097, 13.765], [6.75, -21.926, 14.084], [11.753, -17.037, 13.864], [3.391, -14.97, 14.04], [4.104, -17.946, 14.008], [8.461, -13.467, 14.189], [1.105, -17.306, 14.054], [5.875, -12.441, 14.017], [10.036, -15.281, 16.363], [10.51, -18.183, 16.332], [7.304, -14.57, 16.352], [7.739, -17.58, 16.299], [8.172, -20.568, 16.326], [4.165, -10.874, 16.376], [4.597, -13.766, 16.343], [5.031, -16.805, 16.383], [5.462, -19.84, 16.318], [2.242, -16.158, 16.376], [2.687, -19.097, 16.378], [8.95, -16.382, 18.592], [9.347, -19.357, 18.592], [6.176, -15.696, 18.592], [6.572, -18.67, 18.592], [6.968, -21.646, 18.592], [11.725, -17.069, 18.592], [3.401, -15.009, 18.592], [3.798, -17.984, 18.592], [8.554, -13.407, 18.592], [1.023, -17.297, 18.592], [5.779, -12.721, 18.592], [10.139, -15.238, 20.922], [10.536, -18.213, 20.922], [7.365, -14.551, 20.922], [7.761, -17.526, 20.922], [8.158, -20.501, 20.922], [4.194, -10.89, 20.922], [4.59, -13.865, 20.922], [4.987, -16.84, 20.922], [5.383, -19.815, 20.922], [2.212, -16.153, 20.922], [2.608, -19.128, 20.922]]}, "work_of_adhesion_is_capped": "The calculated work to part is larger than the metal's own work of cohesion, so the work of adhesion is the latter. The work to part is the interface's, and a margin of under about 0.1 J/m² doesn't settle which would break first.", "notes_on_the_results": {"warnings": ["The ceramic's top, from which the height is taken, is at its highest C, and 0.25 Å above the bare face's. Of the atoms in its outer 1 Å, 11 of 12 C have risen by 0.11 to 0.25 Å. The rest have kept their heights within 0.1 Å.", "By PET-MAD's energies of known phases, these two would react, by 0.37 eV an atom. This is their contact before any new phase has grown."]}, "run_times": ["search of a film's placings with PET-MAD (116 atoms): 80 s on 16 vCPUs (Intel Xeon).", "r²SCAN+rVV10 relaxation of a slab, 6 runs (44 to 116 atoms): 47 to 879 s each on 16 vCPUs (AMD EPYC, Intel Xeon)."]}